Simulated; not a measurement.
{"formula": "Ba6Zn5Ga", "space_group": "Cmmm", "property": "orbital make-up of the electronic states", "method": {"name": "r²SCAN, with Löwdin's projections of the states", "program": "our DFT code", "known_error": "In our tests on 61 crystals, our DFT code and VASP agreed within 0.05 eV on a centre and 1 point on a share nine times in ten, but another choice of orbitals often changes a share by 10 to 60% of itself, and typically moves a centre by 0.1 eV, or by 0.3 for an early metal's d and 0.7 for a metal's p."}, "notes": ["Our DFT code projects the states on free atoms' orbitals, made orthogonal by Löwdin's method, and our own script averages over energy, so counts and shares are approximate.", "A shell's centre is the mean energy of the middle 80% of its filled states, over all its element's atoms, and its marks are the means around their 10% and 90% points. Its count includes its share of the bonds, so a formally empty shell has one too.", "In our tests against measurement (in arXiv:1505.05245 and arXiv:2007.11150), r²SCAN put the d states of Zn and Cd 1.6 to 3.2 eV too high.", "Energies are from the Fermi level, and states are counted down to −17 eV. A shell may have gaps between its marks, so its centre is a mean and needn't be a level. Weight in a distant band can pull a mark far out, and the centre too.", "Densities of states are of both spins, and are converged to about 5%, except beside narrow peaks and in dips. Those at the Fermi level are averaged over about 0.1 eV, so beside a steep edge they take in its tail.", "The rest of the states lies in shells that aren't named, such as most elements' outer s, or in no orbital, as between the atoms. Most metals' empty p shells aren't projected on, so their neighbours' counts and shares take in part of that weight.", "The empty d shell of Ba is projected on for the shares, and not for the counts.", "The d shell of Ba is wide enough to take in part of the neighbours' states, so its weight at the Fermi level can be too high.", "These states are calculated without spin–orbit coupling, which would split Ba 5p."], "structure": {"cell": {"a": 5.758, "b": 17.272, "c": 8.189}, "sites": [["Ba", "4k", 0, 0, 0.2502], ["Ba", "8n", 0, 0.3338, 0.2513], ["Zn", "2b", 0.5, 0, 0], ["Zn", "4i", 0, 0.1674, 0], ["Zn", "4j", 0, 0.164, 0.5], ["Ga", "2c", 0.5, 0, 0.5]], "relaxed_in": "r²SCAN", "starting_structure": "a calculated one from the Alexandria database"}, "values": {"filled_shells": {"Ba 5p": {"electrons_per_atom": 6.0, "centre_eV": -14.06, "lower_mark_eV": -14.4, "upper_mark_eV": -13.8}, "Zn 3d": {"electrons_per_atom": 10.0, "centre_eV": -7.23, "lower_mark_eV": -7.3, "upper_mark_eV": -7.2}, "Ga 4s": {"electrons_per_atom": 1.7, "centre_eV": -5.49, "lower_mark_eV": -5.9, "upper_mark_eV": -4.0}, "Ga 4p": {"electrons_per_atom": 3.2, "centre_eV": -0.82, "lower_mark_eV": -4.2, "upper_mark_eV": -0.2}}, "states_at_the_fermi_level_per_eV_per_atom": 0.65, "mean_states_per_eV_per_atom_in_ranges_from_the_fermi_level": {"−1.5 to 0 eV": 0.7, "−0.3 to 0 eV": 0.8, "0 to 0.3 eV": 0.63, "0 to 1.5 eV": 0.69}, "shares_at_the_fermi_level_percent": {"Ba 5d": 58, "Ga 4p": 11, "Ga 4s": 1, "the rest": 30}, "states_at_the_fermi_level_per_eV_per_atom_of_its_element": {"Ba 5d": 0.75, "Zn 3d": 0.004, "Ga 4s": 0.044, "Ga 4p": 0.84}}, "ground_state": {"method": "r²SCAN", "program": "our DFT code", "energy_above_hull_meV_per_atom": 43, "magnetic_order": "none"}, "notes_on_the_results": {"notes": ["Within 1.5 eV of the Fermi level the density of states, per eV and atom and averaged over about 0.1 eV, is highest (1.13) at +0.80 eV. It stays above half of that from −1.08 to +1.08 eV. Within 1.5 eV of the Fermi level it is lowest (0.15) at the lower end of that range."]}, "run_times": {"this_property": ["Our DFT code, r²SCAN single point with density of states, 2 runs (12 atoms, 245 k-points, 1,152-point k-mesh for the density of states): 60 to 63 s each on 16 vCPUs (AMD EPYC).", "Of these, the runs added for the analysis of the shells (methods run: r²SCAN) used 17 vCPU-minutes.", "Of these, the runs added for the analysis of the Fermi level (methods run: r²SCAN) used 16 vCPU-minutes.", "A calculation may also rest on runs that weren't added for it."]}}